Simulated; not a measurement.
{"formula": "Sc(TeO3)F", "space_group": "Pnna", "property": "point defect", "of": {"defect": "Mg on Sc's site", "site": ["Sc", "4d", 0.072, 0.25, 0.25]}, "method": {"name": "r²SCAN supercell at one k-point, searched from several starting structures in PBEsol, corrected for its size, and set against HSE06's band edges", "program": "VASP 6.6.1, with our DFT code for the band edges and the permittivity, and pydefect 0.10.1 for the correction", "known_error": "Twenty-four acceptors' levels were 0.26 eV from measured ones on average, and mostly too deep; formation energies were 0.5 eV off for Schottky and Frenkel pairs, nearly all in halides, and a like calculation of neutral oxygen vacancies was 0.8 eV off."}, "notes": ["The band edges are HSE06's, by our DFT code, 4.6 eV apart. Aligned by the mean electrostatic potential, HSE06's valence-band top lies 0.50 eV below r²SCAN's, and its conduction-band bottom 0.38 eV above r²SCAN's, whose gap is 3.72 eV with the supercell's settings. These values leave out spin–orbit coupling, which narrows the ground state's gap by 0.02 eV. Unless it is said below, a deep level stays put while those edges move, so its depth changes by that edge's shift.", "Only the nearest neighbours are listed, so longer bonds may be left out.", "The remaining notes are on the crystal's structure and ground state.", "The gap in r²SCAN is typically 20 to 30% too narrow, by our tests."], "caution": "Some of these results are doubtful; see the notes after them.", "structure": {"cell": {"a": 5.796, "b": 22.125, "c": 5.538}, "sites": [["Sc", "4c", 0.25, 0, 0.1776], ["Sc", "4d", 0.072, 0.25, 0.25], ["Te", "8e", 0.2067, 0.6076, 0.8046], ["O", "8e", 0.0455, 0.1606, 0.3508], ["O", "8e", 0.0561, 0.5505, 0.5948], ["O", "8e", 0.1367, 0.5608, 0.0749], ["F", "8e", 0.1849, 0.7315, 0.5019]], "relaxed_in": "r²SCAN", "starting_structure": "a measured one from the Crystallography Open Database"}, "values": {"stable_charges": null, "transition_levels": null, "formation_energy_with_fermi_level_at_valence_band_top_eV": null, "formation_energy_with_fermi_level_in_mid_gap_eV": null}, "ground_state": {"method": "r²SCAN", "program": "our DFT code", "energy_above_hull_meV_per_atom": 0, "magnetic_order": "none"}, "notes_on_the_results": {"notes": ["Charges from +1 to −1 were calculated, in a supercell of 192 atoms whose images lie 11.6 Å apart. There, at one mean-value k-point, away from Γ, VASP relaxed nine defect structures with PBEsol, and then, with r²SCAN, the best at each charge that the defect held. A relaxation stops, often at its first step in the second functional, once it is predicted to gain under 4 meV more in the first or 8 meV in the second, and that gain is counted. One that runs out of steps may have up to 50 meV left. The size correction (after Kumagai and Oba) uses a static permittivity taken as 11.1 to 14.3 by axis. In our DFT code's perturbation theory with r²SCAN a polar vibration is too near zero in frequency to fix the permittivity, and that vibration is taken as real and very soft. Of two sites it is on the one that is lowest at a charge of −1, by 0.36 eV in PBEsol. Its other charges were started only there, and on another site its levels may differ.", "The defect's levels aren't settled, since at a charge of +1 a run didn't finish or didn't settle.", "The study goes on without counting those runs of the defect, so none of the numbers below is settled. That leaves no calculated state at a charge of +1, though one there may be stable. It may lie far lower, so any formation energy below may be far too high, and any charge beyond those that were calculated is a guess. As the Fermi level rises through the gap, the defect's charge goes from 0 to −1. (0/−1) lies 0.96 eV above the valence-band top and 3.63 eV below the conduction-band bottom: its hole traps itself on and around one Te (one with 4 O neighbours). That comes from the closed shell's own orbital, counted from the band edge, which avoids the self-interaction that spreads such a carrier. This level moves with that edge, so HSE06's shift is no part of its depth. In our tests a carrier that spreads this far over its neighbours came out 0.2 to 0.3 eV too deep in a cell of the usual size.", "At a charge of −1, it has 4 F at 2.00 to 2.05 Å and 2 O at 2.09 Å, where Sc had 4 F at 2.02 to 2.07 Å and 2 O at 2.06 Å. At a charge of 0 the defect has the trapped hole. 29% of its orbital is on one Te, with 55% in all on four O nearby. The Te's 4 bonds to O, of 1.87 to 2.51 Å, shorten by between 0.03 and 0.27 Å. At one O, the angle between its two bonds closes from 149° to 138°.", "Formation energy, not settled: −0.21 eV with the Fermi level in mid-gap (1.13 eV at the valence-band top and −2.51 eV at the conduction-band bottom), under the conditions of growth that favour the defect most, with chemical potentials, counted from the elements at 0 K, of −5.61 eV for Mg and −8.35 eV for Sc, in equilibrium with solid MgF₂ from the Materials Project, solid TeO₂ from the Materials Project and solid Sc₂TeO₆ from the Materials Project. Where the energy is below zero, the defect would form until it had moved the Fermi level.", "At a charge of 0 the defect can capture an electron from the conduction-band bottom, which frees 3.63 eV. Its luminescence isn't settled, since its levels aren't, so these numbers are only for information. The atoms then move, by 3.8 amu^½ Å in mass-weighted distance, and give 1.18 eV to phonons, so the emission peaks at 2.46 eV. Of that relaxation, 0.19 eV is the correction for the cell's size, mostly for the ions' polarisation beyond it. The motion and its forces are only those within the cell. By the forces that set off that motion, the phonons' mean energy is 64 meV, and so the Huang–Rhys factor is 18. That makes the band 0.65 eV wide at half its height in the cold, and 0.71 eV at 300 K. The two states' parabolas cross 1.3 eV up, which is the classical barrier to capture without light. Any error in HSE06's gap passes into these energies.", "At a charge of +1 at least one starting structure didn't settle, or rearranged the whole cell, and is left out."]}, "run_times": {"this_property": ["Our DFT code, r²SCAN single point (48 atoms, 18 k-points): 24 s on 4 vCPUs (Intel Xeon).", "Our DFT code, HSE06 single point with band energies (48 atoms, 12 k-points, bands at 1 k-point): 3.4 min on 32 vCPUs (Intel Xeon).", "Our DFT code, r²SCAN single point with band energies (48 atoms, 30 k-points, bands at 4 k-points): 24 s on 16 vCPUs (Intel Xeon).", "Our DFT code, r²SCAN DFPT Γ-point phonons, permittivity and Born charges with their ground state (48 atoms, 18 k-points, further k-points of its own for the field's response): 3.6 min on 16 vCPUs (AMD EPYC).", "pydefect, finite-size charge corrections, 12 runs: 3 to 10 s each on 4 vCPUs, summing to 47 s.", "Its runs, timed or not, include those on the perfect crystal, and any on an element, but not those behind its hull of competing phases."]}}